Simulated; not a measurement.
{"formula": "HgRh2S4", "space_group": "Fd-3m", "property": "refractive index and optical absorption", "method": {"name": "r²SCAN by independent particles, moved to HSE06's gap, without excitons, local fields, phonons or spin–orbit coupling", "program": "dft", "known_error": "In our tests on 54 crystals with direct gaps over 1.2 eV, it missed the refractive index measured below the gap by 3% on average, while Abbe numbers were about a quarter too high, and absorption near the edge was often only half the measured."}, "notes": ["If p, d or f levels of Hg form a band edge, spin–orbit coupling mixes them, which can brighten a weak or forbidden transition, though not one that parity forbids.", "The onsets share the error of HSE06's gap. In our tests on 13 compounds of Ru, Rh or Os without moments, to which it gave under 2.3 eV, HSE06's gap was always wider than the measured one, by 0.35 eV on average.", "Coordinates of k are in the reciprocal axes of the conventional cell."], "caution": "Some of these results are doubtful; see the notes after them.", "structure": {"origin_choice": 2, "cell": {"a": 10.212}, "sites": [["Hg", "8a", 0.125, 0.125, 0.125], ["Rh", "16d", 0.5, 0.5, 0.5], ["S", "32e", 0.2683, 0.2683, 0.2683]], "relaxed_in": "r²SCAN", "starting_structure": "a calculated one, made by putting other elements into a structure from the Materials Project or the Crystallography Open Database and relaxing it with the learned potential PET-OMat"}, "values": {"refractive_index_at_long_wavelengths": 3.34, "electronic_permittivity": 11.1, "refractive_index_at_589_nm": 4.34, "abbe_number": null, "onset_of_direct_absorption_at_1_per_μm_eV": 1.98, "onset_above_band_gap_eV": 0.29, "onset_of_direct_absorption_at_10_per_μm_eV": 2.2, "direct_absorption_at_589_nm_per_μm": 2.1, "efficiency_of_an_ideal_solar_cell_0.5_μm_thick_by_direct_absorption_percent": 20.4}, "ground_state": {"method": "r²SCAN", "program": "dft", "energy_above_hull_meV_per_atom": 0, "magnetic_order": "none"}, "notes_on_the_results": {"notes": ["Every transition is moved up by 0.86 eV, which makes the least direct gap 1.82 eV, as in HSE06. The band gap in HSE06 is 1.69 eV, and without phonons nothing is absorbed between the two.", "The transition across r²SCAN's least direct gap, at a point near k = (0.79, 0, 0), is weak: its Kane energy 2|p|²/m is 0.07 eV, as a mean over polarisations. That is summed over the 2 transitions within about 0.03 eV of the lowest. The first transition at that point whose mean Kane energy is 1 eV or more lies 0.47 eV higher.", "Up to 9 eV, the mean ε₂, smoothed by 0.1 eV, has peaks of 13 at 2.7 eV, 16 at 3.5 eV, 12 at 5.2 eV and 5.7 at 6.7 eV.", "Light of 589 nm lies above the direct gap, so the index there is the real part of a complex one, which we haven't tested and which can change fast with the wavelength. The index rises by 0.6995 from 656 to 486 nm, for an Abbe number of 4.8, which doesn't count, since the crystal absorbs at or near those wavelengths.", "Sunlight (AM1.5G) offers 22.8 mA/cm² above the band gap of 1.69 eV, of which a film 500 nm thick on a mirror, with no reflection at its front, absorbs 16.1 by direct transitions. With only the radiative loss of a perfect absorber with that gap, a film's efficiency would be 20.4%.", "Spin–orbit coupling, which is left out, narrows the least direct gap by 0.05 eV, and may move the onsets by as much.", "The remaining notes are on the crystal's structure and ground state.", "Without spin–orbit coupling, a narrow gap in r²SCAN of a compound of Sb, Te, Hg or Tl can be too wide as well as too narrow."]}, "run_times": {"this_property": ["HSE06 single point with band energies (14 atoms, 4×4×4 k-mesh, bands at 3 k-points): 28 s on 16 vCPUs (AMD EPYC).", "r²SCAN single point with independent-particle optics (14 atoms, 5×5×5 k-mesh, 151 bands, k·p interpolation between the k-points): 64 s on 4 vCPUs (Intel Xeon).", "r²SCAN single point with independent-particle optics (14 atoms, 5×5×5 k-mesh, 1 k-point for the optics, 40 empty bands): 18 s on 4 vCPUs (Intel Xeon).", "Together these used 13 vCPU-minutes."]}}